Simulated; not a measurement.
{"material": "amorphous Be₀.₈La₀.₂O₀.₆₇N₀.₂₉ on 4H-SiC", "family": "amorphous insulators on GaN and silicon carbide", "design": {"channel": "4H-SiC", "host": "Be", "guest": "La", "share": 0.2, "nitrogen": 0.3}, "what": "one cell of amorphous Be₀.₈La₀.₂O₀.₆₇N₀.₂₉", "formula": "Be56La14N20O47", "method": "Quenched from the melt with the learned potential PET-MAD, which also gave the vibrations, and relaxed with its cell in r²SCAN (our DFT code). The gap with vibrations is from one snapshot, so its difference from the gap at rest is noisy. A gap is at Γ. It passes over one filled level for every 20 anions, and up to as many empty ones that are spread over fewer than ten atoms. The optical permittivity is from r²SCAN in VASP.", "check_against_measurements": {"summary": "Barriers for holes were compared with 18 photoemission values from three groups, mostly of simple oxides on GaN. A change of insulator within one group's values was 0.63 eV off, against 1.03 eV for predicting no change, but among the metal oxides alone it was hardly better than predicting no change. Barriers for electrons failed the same check (1.6 eV off, no better than no change), and oxynitrides, the interface's own dipole and the other properties are unchecked.", "properties": {"barrier for holes": {"bar": "missed, with an error in a change of 0.63 eV, where 0.5 was allowed and predicting no change gives 1.03", "least_change_taken_as_resolved": "0.65 eV"}}, "failed": {"barrier for electrons": "an error in a change of 1.63 eV, against a bar of 0.50 and 1.60 for predicting no change"}}, "known_limit": "Against 12 measured cases on GaN and SiC, ten of this method's conduction edges were within about 0.8 eV, as often high as low. MgO's was about 3 eV too low, and that of an oxide of Al and Ti 1.5 eV too high. So a change in the barrier for electrons between insulators was no better than predicting none.", "caveats": ["By our own rule, a cell is partly crystallised if its cations' strongest Bragg peak is over half a perfect crystal's. Glassy ones have 0.15 to 0.4 of it, and some lie between.", "The hybrid's gaps of these glasses can miss those of real films by about 2 eV either way. Silica's is 9.9 eV against a measured 8.9 (Afanas'ev and Stesmans, 2000), and MgO's barriers on GaN are 2.3 eV for holes and 0.1 for electrons, against a measured 1.2 and 2.8 (Supardan and colleagues, 2019)."], "quench_ps": 13.8, "partly_crystallised": false, "density_g_cm3": 3.944, "optical_permittivity_zz": 3.791, "gap_ev": {"r2scan": 3.567, "hse06": 4.486, "dielectric_dependent_pbe0": 5.337, "dielectric_dependent_pbe0_with_vibrations": 5.222}, "cations": {"Be": {"anions_around": 3.375, "median_bond_angstrom": 1.628}, "La": {"anions_around": 7.643, "median_bond_angstrom": 2.571}}, "largest_force_left_ev_angstrom": 0.032, "structure_from_learned_potential": {"lattice_angstrom": [[11.362, 0.0, 0.0], [0.0, 11.362, 0.0], [0.0, 0.0, 11.362]], "sites_fractional": [["La", 0.6903, 0.0566, 0.5445], ["O", 0.6482, 0.3618, 0.7831], ["Be", 0.6169, 0.4091, 0.3857], ["O", 0.0017, 0.0529, 0.1346], ["N", 0.0014, 0.8058, 0.0668], ["Be", 0.0559, 0.1708, 0.6486], ["O", 0.3262, 0.9391, 0.9738], ["Be", 0.2244, 0.2761, 0.295], ["Be", 0.6965, 0.3932, 0.9288], ["O", 0.3984, 0.975, 0.2062], ["N", 0.8364, 0.8829, 0.635], ["Be", 0.4007, 0.4524, 0.9218], ["Be", 0.2719, 0.4191, 0.7545], ["Be", 0.7158, 0.6802, 0.1839], ["N", 0.7828, 0.1461, 0.3735], ["O", 0.1487, 0.4314, 0.8174], ["Be", 0.4616, 0.6304, 0.1519], ["Be", 0.4014, 0.8325, 0.0225], ["N", 0.3532, 0.7391, 0.1281], ["Be", 0.0414, 0.3724, 0.3542], ["N", 0.798, 0.6286, 0.5903], ["O", 0.0703, 0.8566, 0.6375], ["Be", 0.6123, 0.7594, 0.059], ["O", 0.1032, 0.7805, 0.8669], ["Be", 0.6235, 0.149, 0.3274], ["N", 0.8608, 0.2437, 0.1584], ["O", 0.6492, 0.3896, 0.0614], ["N", 0.0426, 0.4708, 0.2467], ["O", 0.5263, 0.1486, 0.8371], ["Be", 0.7099, 0.8039, 0.3733], ["La", 0.1192, 0.6849, 0.2223], ["La", 0.4371, 0.8875, 0.5044], ["O", 0.1098, 0.237, 0.2128], ["Be", 0.625, 0.2314, 0.7453], ["O", 0.6734, 0.6876, 0.3179], ["O", 0.8121, 0.8724, 0.3138], ["Be", 0.1886, 0.4656, 0.3039], ["Be", 0.1478, 0.9288, 0.3609], ["Be", 0.7923, 0.3185, 0.7686], ["Be", 0.9373, 0.8577, 0.3742], ["O", 0.0909, 0.3864, 0.0182], ["Be", 0.3138, 0.6267, 0.043], ["La", 0.9316, 0.7177, 0.7607], ["Be", 0.0523, 0.8735, 0.9533], ["Be", 0.9584, 0.9063, 0.5741], ["O", 0.5796, 0.5657, 0.6856], ["Be", 0.1285, 0.9613, 0.5418], ["Be", 0.7041, 0.8675, 0.953], ["Be", 0.7946, 0.1346, 0.229], ["O", 0.1839, 0.6076, 0.0096], ["Be", 0.7424, 0.8904, 0.7363], ["N", 0.1691, 0.9058, 0.2223], ["Be", 0.7718, 0.9106, 0.1865], ["Be", 0.7046, 0.3135, 0.1793], ["Be", 0.1229, 0.3759, 0.1549], ["La", 0.2292, 0.0925, 0.09], ["Be", 0.5576, 0.6237, 0.3755], ["O", 0.9273, 0.3454, 0.4264], ["O", 0.849, 0.635, 0.1703], ["O", 0.4091, 0.2114, 0.0256], ["La", 0.5434, 0.0503, 0.0584], ["La", 0.8921, 0.4511, 0.0775], ["O", 0.4659, 0.5623, 0.2754], ["O", 0.7471, 0.0354, 0.1521], ["O", 0.6625, 0.8293, 0.4965], ["N", 0.516, 0.0832, 0.401], ["Be", 0.6302, 0.4956, 0.7862], ["Be", 0.1442, 0.3256, 0.9091], ["Be", 0.9392, 0.3073, 0.5624], ["Be", 0.4765, 0.1203, 0.7082], ["O", 0.6617, 0.5388, 0.9061], ["O", 0.2559, 0.3936, 0.1999], ["Be", 0.4255, 0.2105, 0.4223], ["Be", 0.2041, 0.3106, 0.5382], ["O", 0.08, 0.3051, 0.6174], ["La", 0.8607, 0.1279, 0.9784], ["O", 0.6085, 0.2064, 0.2039], ["La", 0.1891, 0.7023, 0.5512], ["Be", 0.6555, 0.0586, 0.8118], ["La", 0.4646, 0.3962, 0.6025], ["Be", 0.3719, 0.6181, 0.36], ["O", 0.3784, 0.0415, 0.6676], ["N", 0.7414, 0.8115, 0.0888], ["O", 0.1571, 0.0775, 0.6249], ["O", 0.9886, 0.1521, 0.7754], ["Be", 0.3081, 0.8657, 0.1942], ["Be", 0.6665, 0.5762, 0.579], ["Be", 0.0749, 0.6908, 0.9711], ["Be", 0.817, 0.2926, 0.351], ["O", 0.7042, 0.0058, 0.9282], ["O", 0.3375, 0.1885, 0.2954], ["O", 0.6173, 0.9519, 0.7219], ["La", 0.5361, 0.7492, 0.7883], ["Be", 0.4134, 0.0709, 0.3009], ["La", 0.8551, 0.5577, 0.372], ["O", 0.5506, 0.2043, 0.6313], ["Be", 0.7684, 0.773, 0.5682], ["O", 0.3234, 0.2266, 0.5356], ["Be", 0.0855, 0.1171, 0.8582], ["N", 0.4275, 0.5331, 0.0247], ["O", 0.0751, 0.9995, 0.9185], ["Be", 0.4294, 0.2451, 0.8948], ["La", 0.2423, 0.9219, 0.7849], ["O", 0.8238, 0.3386, 0.9067], ["O", 0.5011, 0.3317, 0.4035], ["N", 0.0006, 0.9715, 0.443], ["N", 0.726, 0.3947, 0.2988], ["O", 0.1788, 0.1977, 0.9041], ["Be", 0.885, 0.5128, 0.6309], ["N", 0.1757, 0.3579, 0.4072], ["Be", 0.9898, 0.1802, 0.1846], ["O", 0.8542, 0.3797, 0.6541], ["O", 0.7455, 0.798, 0.8365], ["Be", 0.1054, 0.4411, 0.6723], ["Be", 0.0474, 0.9238, 0.1484], ["N", 0.5355, 0.8326, 0.9718], ["N", 0.3869, 0.3646, 0.8201], ["N", 0.7502, 0.1595, 0.7515], ["Be", 0.5845, 0.5301, 0.0222], ["Be", 0.8766, 0.1419, 0.7026], ["La", 0.4544, 0.3591, 0.1839], ["N", 0.2378, 0.5826, 0.3812], ["O", 0.9867, 0.5869, 0.93], ["O", 0.9219, 0.1574, 0.5711], ["O", 0.0177, 0.5488, 0.6431], ["O", 0.4484, 0.6957, 0.4403], ["O", 0.9944, 0.7333, 0.3837], ["O", 0.6119, 0.5208, 0.4676], ["N", 0.2362, 0.8971, 0.4673], ["Be", 0.872, 0.7514, 0.0962], ["O", 0.602, 0.6361, 0.1123], ["Be", 0.1055, 0.5091, 0.9394], ["Be", 0.9142, 0.0912, 0.4435], ["Be", 0.2317, 0.4727, 0.4734], ["N", 0.254, 0.4572, 0.6148], ["Be", 0.2866, 0.1152, 0.5997], ["O", 0.3565, 0.7829, 0.6871]]}, "structure_after_r2scan": {"lattice_angstrom": [[11.224, 0.228, 0.038], [0.228, 11.328, 0.117], [0.038, 0.117, 11.534]], "sites_fractional": [["La", 0.6953, 0.0548, 0.5464], ["O", 0.6447, 0.3577, 0.7871], ["Be", 0.6151, 0.4128, 0.3817], ["O", 0.0081, 0.0611, 0.1327], ["N", 0.9983, 0.8123, 0.0693], ["Be", 0.0582, 0.1691, 0.646], ["O", 0.3166, 0.9404, 0.9779], ["Be", 0.2253, 0.2757, 0.2959], ["Be", 0.6976, 0.395, 0.9251], ["O", 0.4004, 0.9719, 0.2079], ["N", 0.8386, 0.877, 0.6321], ["Be", 0.3987, 0.454, 0.9256], ["Be", 0.2712, 0.4212, 0.7558], ["Be", 0.7128, 0.6844, 0.1839], ["N", 0.7828, 0.1499, 0.3728], ["O", 0.1453, 0.4326, 0.8174], ["Be", 0.4639, 0.6292, 0.1519], ["Be", 0.3975, 0.8328, 0.0211], ["N", 0.3542, 0.7384, 0.1281], ["Be", 0.0406, 0.3672, 0.3506], ["N", 0.788, 0.6265, 0.5944], ["O", 0.0789, 0.8525, 0.6326], ["Be", 0.608, 0.7604, 0.0577], ["O", 0.0974, 0.7853, 0.869], ["Be", 0.6263, 0.1541, 0.3331], ["N", 0.8572, 0.2494, 0.1542], ["O", 0.654, 0.3948, 0.0582], ["N", 0.0398, 0.4737, 0.2474], ["O", 0.5282, 0.1458, 0.8402], ["Be", 0.7059, 0.8069, 0.3723], ["La", 0.1159, 0.6866, 0.223], ["La", 0.4429, 0.8896, 0.5058], ["O", 0.1052, 0.2416, 0.2198], ["Be", 0.6233, 0.2282, 0.7499], ["O", 0.667, 0.6939, 0.3159], ["O", 0.8076, 0.8756, 0.3147], ["Be", 0.1863, 0.4643, 0.305], ["Be", 0.1462, 0.93, 0.3609], ["Be", 0.7918, 0.3169, 0.7684], ["Be", 0.9348, 0.861, 0.3743], ["O", 0.095, 0.3891, 0.0203], ["Be", 0.3141, 0.628, 0.0445], ["La", 0.9414, 0.7109, 0.7536], ["Be", 0.0438, 0.8789, 0.9527], ["Be", 0.9623, 0.9008, 0.5705], ["O", 0.5666, 0.5588, 0.6803], ["Be", 0.1326, 0.9598, 0.5405], ["Be", 0.7118, 0.8656, 0.954], ["Be", 0.781, 0.1431, 0.2239], ["O", 0.1843, 0.6098, 0.0087], ["Be", 0.7496, 0.8889, 0.7387], ["N", 0.1678, 0.9052, 0.2244], ["Be", 0.7716, 0.9129, 0.1875], ["Be", 0.7132, 0.3188, 0.1773], ["Be", 0.1224, 0.3797, 0.1565], ["La", 0.2287, 0.0945, 0.0937], ["Be", 0.5552, 0.6254, 0.3735], ["O", 0.9259, 0.3433, 0.4252], ["O", 0.8492, 0.6381, 0.1715], ["O", 0.4147, 0.2119, 0.0289], ["La", 0.5492, 0.0437, 0.0612], ["La", 0.889, 0.4558, 0.0757], ["O", 0.47, 0.561, 0.275], ["O", 0.7557, 0.038, 0.1475], ["O", 0.661, 0.8302, 0.4959], ["N", 0.5198, 0.0797, 0.3999], ["Be", 0.614, 0.4896, 0.7837], ["Be", 0.1451, 0.3272, 0.9102], ["Be", 0.937, 0.3061, 0.5607], ["Be", 0.4829, 0.1092, 0.7143], ["O", 0.6485, 0.5413, 0.8974], ["O", 0.2551, 0.3926, 0.2018], ["Be", 0.4259, 0.2072, 0.4203], ["Be", 0.203, 0.3046, 0.535], ["O", 0.08, 0.3029, 0.6136], ["La", 0.8633, 0.1291, 0.9773], ["O", 0.6218, 0.2071, 0.2063], ["La", 0.2118, 0.7031, 0.5484], ["Be", 0.6619, 0.057, 0.8155], ["La", 0.4629, 0.3904, 0.5983], ["Be", 0.3705, 0.6148, 0.3556], ["O", 0.3817, 0.0378, 0.6732], ["N", 0.7334, 0.8154, 0.0937], ["O", 0.1596, 0.0733, 0.6213], ["O", 0.9933, 0.1569, 0.7703], ["Be", 0.3089, 0.8636, 0.1964], ["Be", 0.658, 0.5732, 0.5782], ["Be", 0.0716, 0.6956, 0.973], ["Be", 0.8145, 0.2954, 0.3532], ["O", 0.7101, 0.003, 0.9304], ["O", 0.3401, 0.1873, 0.2958], ["O", 0.6231, 0.9553, 0.7256], ["La", 0.5484, 0.7436, 0.7905], ["Be", 0.416, 0.0668, 0.301], ["La", 0.8543, 0.558, 0.3721], ["O", 0.5513, 0.1991, 0.6366], ["Be", 0.7661, 0.77, 0.5698], ["O", 0.3251, 0.221, 0.5329], ["Be", 0.0852, 0.1211, 0.8586], ["N", 0.4285, 0.5308, 0.0283], ["O", 0.0642, 0.0047, 0.9184], ["Be", 0.4316, 0.2452, 0.8978], ["La", 0.2408, 0.9191, 0.7872], ["O", 0.8274, 0.3423, 0.902], ["O", 0.5052, 0.3273, 0.402], ["N", 0.0009, 0.9711, 0.4422], ["N", 0.7262, 0.401, 0.2948], ["O", 0.1776, 0.1971, 0.9067], ["Be", 0.8766, 0.5098, 0.6325], ["N", 0.1753, 0.3566, 0.4072], ["Be", 0.9869, 0.1856, 0.1845], ["O", 0.848, 0.3762, 0.6512], ["O", 0.758, 0.7981, 0.8414], ["Be", 0.1032, 0.4362, 0.6705], ["Be", 0.0475, 0.928, 0.148], ["N", 0.5321, 0.8329, 0.9664], ["N", 0.3872, 0.3684, 0.8247], ["N", 0.7537, 0.1574, 0.7561], ["Be", 0.5835, 0.5299, 0.0211], ["Be", 0.8801, 0.1424, 0.7024], ["La", 0.4575, 0.3578, 0.1835], ["N", 0.2368, 0.5784, 0.3798], ["O", 0.9852, 0.5928, 0.9337], ["O", 0.9217, 0.1564, 0.5702], ["O", 0.0103, 0.5414, 0.6425], ["O", 0.4392, 0.6955, 0.4363], ["O", 0.9909, 0.7342, 0.3825], ["O", 0.6096, 0.5205, 0.4657], ["N", 0.2425, 0.9003, 0.4631], ["Be", 0.8703, 0.7548, 0.098], ["O", 0.6047, 0.635, 0.1095], ["Be", 0.1066, 0.512, 0.9421], ["Be", 0.915, 0.0954, 0.4421], ["Be", 0.2255, 0.4699, 0.4739], ["N", 0.2512, 0.4542, 0.6141], ["Be", 0.2901, 0.1111, 0.6009], ["O", 0.3623, 0.7806, 0.6916]]}, "run_times": ["r²SCAN and HSE06 on the channel's crystal in our DFT code (8 atoms): 8 s on 16 vCPUs (Intel Xeon).", "melt, quench and vibrations of the glass with PET-MAD, 6 runs (137 atoms): 2,754 to 4,425 s each on 4 vCPUs (AMD EPYC).", "r²SCAN relaxation of the glass in our DFT code, 6 runs (137 atoms): 261 to 776 s each on 16 vCPUs (Intel Xeon).", "levels of the glass in our DFT code, once with HSE06 and twice with dielectric-dependent PBE0, 6 runs (137 atoms): 295 to 473 s each on 16 vCPUs (Intel Xeon).", "melt and quench of the insulator on the channel with PET-MAD, 10 runs (306 atoms): 993 to 2,965 s each on 16 vCPUs (AMD EPYC, Intel Xeon).", "r²SCAN relaxation of the stack in our DFT code, 10 runs (402 atoms): 225 to 844 s each on 16 vCPUs (Intel Xeon)."]}